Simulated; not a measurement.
{"formula": "NiV3O8", "space_group": "P1", "property": "lattice thermal conductivity", "of": {"temperature_K": 300}, "method": {"name": "the phonons' Boltzmann equation with three-phonon, four-phonon and isotope scattering but none by spins, and wave-like tunnelling between branches, on forces from r²SCAN+U", "program": "The DFT code, phono3py 4.13 and FourPhonon 1.3, with our own scripts for the force constants", "known_error": "In our test of r²SCAN near 300 K on 44 crystals that are bonded in three dimensions, it lay typically 13% above single crystals' measured values and 50% above polycrystals', and one in ten was off by a factor of 2. None of those was a metal or a magnet, or held hydrogen."}, "notes": ["The crystal is taken as perfectly ordered, and any mixing of its elements on one kind of site, as in a solid solution, would usually lower the conductivity, and greatly if their masses differ widely.", "The conductivity is a mean over directions, for the perfect lattice as it is at 0 K, whether or not that survives to this temperature.", "The force constants were fitted to the forces in 142 randomly displaced supercells, with Born charges found by perturbation theory with PBEsol+U, on the crystal as relaxed in that, with a U of 6.2 eV on Ni and 2.4 eV on V.", "The forces are those of the ferromagnetic state that was calculated, at 0 K. Heat that the spins carry is left out, and so is their scattering of phonons. That scattering would lower the lattice's part, above all where the spins are disordered. In our test at 300 K, MnF₂, MnO and MnTe, and NiO and Fe₂O₃ with a U, came out at 0.7 to 1.4 times their measured conductivities, but Cr₂O₃ at 3.4 times.", "The strongest bonds set the cubic forces' share, which says little of a loosely held atom.", "The carriers' medians are weighted by the heat that each mode carries, and that of the free path needn't be the product of the other two. These medians follow whichever modes still carry the heat, so more scattering can raise them.", "Branches are counted from the lowest at each wavevector.", "The phonons' mesh has 637 wavevectors, and a listed mode's share of the heat is that of all its equivalent wavevectors together. The modes nearest Γ also stand for the longer waves that the mesh misses, so their shares, and those of the lowest frequencies, depend on the mesh.", "Tunnelling between branches is in the conductivity, and is left out of the shares of the heat and of the medians.", "The grains' walls are taken to scatter every phonon. The values by axis within one grain have the bulk crystal's tunnelling.", "An element's sites are numbered in the order in which the structure lists them.", "The heat capacity and the diffusivity too are the vibrations' alone.", "Wavevectors q are in the reciprocal axes of the conventional cell.", "The remaining notes are on the crystal's structure and ground state.", "In our tests on oxides, the gap in r²SCAN with a U missed measured ones by 0.5 eV on average, and was about as often too wide as too narrow.", "r²SCAN+U can choose the wrong magnetic order, or give one to a crystal that really has none."], "caution": "The crystal's structure or ground state is in some doubt; see the notes after the results.", "structure": {"cell": {"a": 3.796, "b": 6.261, "c": 6.298, "alpha": 74.3, "beta": 89.87, "gamma": 72.44}, "sites": [["Ni", "1a", 0, 0, 0], ["V", "1a", 0.5795, 0.828, 0.396], ["V", "1a", 0.7534, 0.6079, 0.9815], ["V", "1a", 0.8797, 0.2129, 0.4138], ["O", "1a", 0.0441, 0.9005, 0.3517], ["O", "1a", 0.1702, 0.6491, 0.9855], ["O", "1a", 0.4182, 0.1525, 0.3794], ["O", "1a", 0.5441, 0.9052, 0.0588], ["O", "1a", 0.6432, 0.7034, 0.6805], ["O", "1a", 0.7376, 0.5183, 0.3314], ["O", "1a", 0.8484, 0.3159, 0.0434], ["O", "1a", 0.9219, 0.142, 0.6801]], "relaxed_in": "r²SCAN+U (U = 2.4 eV on Ni and 1 eV on V)", "starting_structure": "a calculated one from the Alexandria database"}, "values": {"conductivity_W_per_m_K": 4.8, "conductivity_by_axis_W_per_m_K": {"a": 5.4, "b": 4.4, "c": 4.4}, "principal_conductivities_W_per_m_K": [4.2, 4.6, 5.5], "isotopically_pure_conductivity_W_per_m_K": 4.8, "conductivity_in_100_nm_grains_W_per_m_K": 3.4, "conductivity_by_axis_within_one_100_nm_grain_W_per_m_K": {"a": 4.0, "b": 3.3, "c": 2.9}, "frequency_below_which_heat_is_carried_in_100_nm_grains_cm-1": {"50%": 86, "90%": 259}, "percent_of_heat_by_the_lowest_three_branches_in_100_nm_grains": 73, "lattice_thermal_diffusivity_mm2_per_s": 1.8, "isochoric_heat_capacity_MJ_per_m3_K": 2.66, "heat_carriers": {"median_free_path_nm": 31, "median_speed_km_per_s": 3.6, "median_lifetime_ps": 6.5, "percent_of_heat_capacity_that_carries_half_the_heat": 0.52}, "frequency_below_which_heat_is_carried_cm-1": {"50%": 67, "90%": 194}, "percent_of_heat_by_frequency_cm-1": {"0 to 50": 30, "50 to 100": 42, "100 to 150": 13, "150 to 200": 5, "200 to 250": 2, "250 to 300": 2, "300 to 350": 1, "over 350": 4}, "percent_of_heat_by_branch": {"1": 35, "2": 29, "3": 17, "4": 4, "5": 2, "6": 1, "7 to 36": 11}, "modes_that_carry_the_most_heat": [{"branch": 1, "at": "q = (0, 0, 1/7)", "equivalent_wavevectors": 2, "frequency_cm-1": 27, "speed_km_per_s": 3.4, "lifetime_ps": 93, "percent_of_heat": 4.5}, {"branch": 2, "at": "q = (0, 0, 1/7)", "equivalent_wavevectors": 2, "frequency_cm-1": 30, "speed_km_per_s": 3.7, "lifetime_ps": 74, "percent_of_heat": 4.2}, {"branch": 1, "at": "q = (1/13, 0, 0)", "equivalent_wavevectors": 2, "frequency_cm-1": 25, "speed_km_per_s": 3.9, "lifetime_ps": 70, "percent_of_heat": 3.8}, {"branch": 2, "at": "q = (1/13, 0, 0)", "equivalent_wavevectors": 2, "frequency_cm-1": 28, "speed_km_per_s": 3.8, "lifetime_ps": 64, "percent_of_heat": 3.4}, {"branch": 3, "at": "q = (0, 1/7, 0)", "equivalent_wavevectors": 2, "frequency_cm-1": 64, "speed_km_per_s": 7.5, "lifetime_ps": 12, "percent_of_heat": 2.8}, {"branch": 1, "at": "q = (0, 1/7, 0)", "equivalent_wavevectors": 2, "frequency_cm-1": 28, "speed_km_per_s": 3.5, "lifetime_ps": 40, "percent_of_heat": 2.1}, {"branch": 1, "at": "q = (0, 1/7, 1/7)", "equivalent_wavevectors": 2, "frequency_cm-1": 32, "speed_km_per_s": 3.4, "lifetime_ps": 38, "percent_of_heat": 1.9}, {"branch": 3, "at": "q = (0, 1/7, 1/7)", "equivalent_wavevectors": 2, "frequency_cm-1": 71, "speed_km_per_s": 7.0, "lifetime_ps": 8.0, "percent_of_heat": 1.6}], "heat_capacity_weighted_anharmonic_linewidth_percent_of_frequency": 3.3, "cubic_forces_at_classical_thermal_displacements_percent_of_harmonic": 15, "four_phonon_percent_of_heat_carrying_phonons_scattering": 7, "tunnelling_percent_of_conductivity": 12}, "ground_state": {"method": "r²SCAN+U", "program": "dft", "energy_above_hull_meV_per_atom": 51, "magnetic_order": "ferromagnetic", "kind_of_order_is_decided_in_this_method": false}, "notes_on_the_results": {"notes": ["The direction of the lowest principal value lies 38° from b.", "The conductivity would be 7% higher without four-phonon scattering, and unchanged in the relaxation-time approximation.", "Our own correction for the longest sound waves, which phono3py's mesh samples poorly, gives 16% of the conductivity.", "Tunnelling isn't calculated again for the mean values without four-phonon scattering, with one isotope of each element and in grains, but is held at 0.57 W/(m K).", "By the fitted force constants, the lowest optical mode at Γ is 108 cm⁻¹, moving the atoms mostly along a, with 80% of its kinetic energy on V (70% on V3) and 10% on O; and the lowest mode of the waves that double the cell, at q = (0, 0, 1/2), is 69 cm⁻¹, moving the atoms mostly along a, with 60% of its kinetic energy on V (36% on V3 and 14% on V1), 30% on O and 11% on Ni.", "A separate calculation of its harmonic spectrum, by frozen waves, found no imaginary mode at its own wavevectors.", "The remaining notes are on the crystal's structure and ground state.", "The crystal's relaxation began in space group Cm with 12 atoms in the primitive cell, and didn't keep that symmetry.", "The magnetic order is undecided, since the lowest states are too close to rank with confidence."]}, "run_times": {"this_property": ["Drawing of randomly displaced supercells: 5 s on 4 vCPUs (Intel Xeon).", "r²SCAN+U single point, 146 runs (spin-polarised): from 39 s (72 atoms, 2×2×2 k-mesh) to 7.9 min (120 atoms, 9 k-points) on 16 vCPUs, summing to 4.5 h.", "PBEsol+U single point, 5 runs (spin-polarised): from 17 s (24 atoms, 40 k-points) to 63 s (24 atoms, 144 k-points) on 16 vCPUs, summing to 3.0 min.", "PBEsol+U single point, 2 runs (24 atoms, 18 k-points, spin-polarised, light settings): 19 to 23 s each on 4 vCPUs (AMD EPYC).", "PBEsol+U search for the lowest filling of the orbitals, 2 runs (24 atoms, 12 k-points, spin-polarised, light settings): 28 to 98 s each on 4 vCPUs (AMD EPYC).", "PBEsol+U relaxation (24 atoms, 80 k-points, spin-polarised, 7 steps): 1.8 min on 16 vCPUs (Intel Xeon).", "PBEsol+U single point with band energies, 2 runs (12 atoms, 300 k-points, spin-polarised): 25 s (bands at 82 k-points) and 49 s (bands at 492 k-points) on 16 vCPUs (AMD EPYC).", "PBEsol+U DFPT permittivity and Born charges with their ground state (12 atoms, 160 k-points, 192-point k-mesh for the field's response in a reduced basis, 576-point k-mesh for the sum of the electric susceptibility, spin-polarised): 8.7 min on 16 vCPUs (AMD EPYC).", "phono3py and FourPhonon, phonon Boltzmann transport with three-phonon scattering and randomly sampled four-phonon processes, after a fit of force constants to given forces (12 atoms, 637 three-phonon q-points): 20 min on 16 vCPUs (AMD EPYC).", "Together these used 81 vCPU-hours."]}}